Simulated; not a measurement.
{"formula": "BaHf(BO3)2", "space_group": "R-3", "property": "refractive index and optical absorption", "method": {"name": "r²SCAN by independent particles, moved to HSE06's gap, without excitons, local fields, phonons or spin–orbit coupling", "program": "dft", "known_error": "In our tests on 54 crystals with direct gaps over 1.2 eV, it missed the refractive index measured below the gap by 3% on average, while Abbe numbers were about a quarter too high, and absorption near the edge was often only half the measured."}, "notes": ["The onsets share the error of HSE06's gap. In our tests on 19 crystals other than halides to which it gave over 6 eV, HSE06 missed the measured gap, mostly an edge of absorption, by 0.65 eV on average, and was usually too narrow.", "Coordinates of k are in the reciprocal axes of the conventional cell.", "The remaining notes are on the crystal's structure and ground state.", "The gap in r²SCAN is typically 20 to 30% too narrow, by our tests."], "structure": {"cell": {"a": 5.163, "c": 16.93}, "sites": [["Ba", "3a", 0, 0, 0], ["Hf", "3b", 0, 0, 0.5], ["B", "6c", 0, 0, 0.2377], ["O", "18f", 0.0333, 0.4618, 0.9061]], "relaxed_in": "r²SCAN", "starting_structure": "a calculated one from the Alexandria database"}, "values": {"refractive_index_at_long_wavelengths": 1.75, "electronic_permittivity": 3.07, "refractive_index_at_589_nm": 1.77, "refractive_index_at_589_nm_by_polarisation": {"across c": 1.8, "along c": 1.72}, "birefringence_at_long_wavelengths": 0.075, "birefringence_at_589_nm": 0.079, "abbe_number": 58, "onset_of_direct_absorption_at_1_per_μm_eV": 7.16, "onset_above_band_gap_eV": 0.54, "onset_of_direct_absorption_at_10_per_μm_eV": 7.36, "direct_absorption_at_589_nm_per_μm": 0, "efficiency_of_an_ideal_solar_cell_0.5_μm_thick_by_direct_absorption_percent": 0.0}, "ground_state": {"method": "r²SCAN", "program": "dft", "energy_above_hull_meV_per_atom": 0, "magnetic_order": "none"}, "notes_on_the_results": {"notes": ["Every transition is moved up by 1.19 eV, which makes the least direct gap 6.61 eV, as in HSE06. That is also its band gap.", "The transition across r²SCAN's least direct gap, at the zone-boundary point k = (0, 0, 1.5), is forbidden or nearly so: its Kane energy 2|p|²/m is under 0.01 eV. The first transition at that point whose mean Kane energy is 1 eV or more lies 1.03 eV higher.", "Direct absorption that is under 1 per μm, but can still matter in a thick piece, begins at the least direct gap of 6.61 eV.", "The polarisations' onsets lie close together: their spread, from where one reaches 1 per μm to where all do, is 0.01 eV.", "Up to 14 eV, the mean ε₂, smoothed by 0.1 eV, has peaks of 4.4 at 8.6 eV, 3.4 at 10.9 eV, 3.4 at 11.7 eV and 2.8 at 13.3 eV."]}, "run_times": {"this_property": ["HSE06 single point with band energies (10 atoms, 50 k-points, bands at 2 k-points): 11 s on 16 vCPUs (AMD EPYC).", "r²SCAN single point with independent-particle optics (10 atoms, 196 k-points, 79 bands, k·p interpolation between the k-points): 27 s on 4 vCPUs (AMD EPYC).", "r²SCAN single point with independent-particle optics (10 atoms, 196 k-points, 1 k-point for the optics, 29 empty bands): 6 s on 4 vCPUs (AMD EPYC).", "Together these used 5.1 vCPU-minutes."]}}